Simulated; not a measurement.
{"material": "amorphous SiO₂/largely crystalline HfO₂ with an oxide layer of 75% Zr and 25% Pm", "family": "dipole layers between amorphous silica and largely crystalline hafnia", "design": {"dopant": "Zr", "codopant": "Pm", "share": 25}, "added_cations_1e14_per_cm2": {"Pm": 1.81, "Zr": 5.44}, "method": "Learned potentials made this structure. NEP89 quenched the two films, and PET-MAD relaxed them, and then, with every mass set to 25 u, melted the middle of the stack at 5000 K, held it at 3200 K for 4.5 ps, cooled it to 1400 K in 9 ps and then to 100 K, and relaxed it. r²SCAN in our DFT code at 500 eV (PAW, Γ point, dipole correction) then relaxed it for up to 12 steps, towards 0.12 eV/Å. Atoms tagged 0 stayed where the potentials put them, and those tagged 2 moved as one body. The undoped stacks' and crystalline oxides' values were calculated beforehand in our DFT code, with the same PAW files. A threshold shift is the vacuum step of a blank, which is the same stack with a layer of HfO₂, less this stack's. The learned potential is poor for open 4f shells, so it melted La in place of Pm, and only the DFT relaxation tells the two apart. There Pm is trivalent, with its 4f electrons held in the core, so their levels are left out of the gap.", "check_against_measurements": "This method missed its check: for six elements, differences between mean shifts were 0.32 V off, where 0.25 was allowed and predicting no change gives 0.44. That supports a large change's direction, and not its size. The other quantities are unchecked. No measured shift was compared for Pm. No measured shift was compared for Zr.", "limits": "There is no silicon channel, gate metal or fixed charge, and the layer was put at the interface by hand. The potentials have no explicit long-range electrostatics. PET-MAD's energies favour large dipoles more than r²SCAN's do, so it probably exaggerates differences between layers. The slab's free faces can set its gap. The melt's height is fixed by an assumed volume for each oxide, which the added thickness mostly repeats.", "note": "This is one small glass. Its step scatters from glass to glass by 0.6 to 1.2 V, depending on the layer, so only the mean of many is a prediction. A state's shares are as our DFT code divides it among the atoms, and another division would give other shares.", "caution": "Some of these results are doubtful; see the notes after them.", "zero_of_the_shifts": "The blank only adds HfO₂ to HfO₂, which should shift nothing, yet its vacuum step lies 0.26 ± 0.05 V from that of the stack with no layer, for an unknown cause. So the zero of these shifts is unsure by about that much, and those from the blank were mostly more negative than the measured ones. This layer's mean shift is negative from the blank and positive from the stack with no layer, so the calculation doesn't show which way it moves a threshold.", "threshold_shift_of_all_cells_V": {"mean": -0.224, "standard_error": 0.069, "cells": 126, "mean_from_the_stack_with_no_layer": 0.037}, "r2SCAN": {"vacuum_step_hafnia_less_silica_eV": -1.776, "slab_gap_eV": 3.795, "highest_filled_state_shares": {"O": 0.94, "Si": 0.02, "Hf": 0.04, "Zr": 0.01, "Pm": 0.0}, "lowest_empty_state_shares": {"O": 0.39, "Si": 0.0, "Hf": 0.6, "Zr": 0.0, "Pm": 0.0}, "threshold_shift_V": 0.136, "largest_force_left_eV_per_angstrom": 0.074, "dopants": {"Pm": {"effective_coordination_number": 5.96, "oxygen_bond_angstrom": 2.374, "share_of_its_oxygens_on_Si": 0.31, "share_of_its_oxygens_on_Hf": 0.77}, "Zr": {"effective_coordination_number": 5.13, "oxygen_bond_angstrom": 2.085, "share_of_its_oxygens_on_Si": 0.35, "share_of_its_oxygens_on_Hf": 0.58}}, "Si_O_Si_bridges": 41, "oxygens_on_one_Si": 14, "O_O_bonds": 0}, "HSE06_on_that_structure": {"vacuum_step_hafnia_less_silica_eV": -1.923, "slab_gap_eV": 4.821}, "structure_from_the_learned_potentials": {"cell_angstrom": [10.5, 10.5, 29.0], "elements": "O O Si O Si O Si O O O O Si O Si O O Si O O O O O O Si O O O O Si O O O Si Si Si O O Si O O Si O Si O O Si Si O O Si O Si Si O Si Si O O O O O O O O O O O Si O O Si Si O O Hf Hf O O O Hf Hf O O O O Hf Hf O Hf O Hf Hf O O O O O O O Hf Hf O O O O O O O O O Hf Hf O O O Hf Hf O O Hf O Hf O O O O Hf O Hf Hf O Hf Hf O O O O O Hf O Hf O O O O O O Zr O O O O O O O Zr O O Pm Zr Zr O Zr O Pm O Zr", "tags": "00001100111011010101000000110000100001011011001110101111010001100100101011122122111212212221211121221111211112211212122221222111222112221212122111111111111111111111111", "positions_angstrom": [[2.664, 7.051, 7.489], [5.564, 3.476, 7.961], [6.219, 0.589, 6.99], [2.446, 10.055, 8.9], [4.913, 4.237, 11.848], [6.036, 0.512, 10.443], [6.163, 3.412, 6.46], [1.375, 8.033, 5.456], [5.252, 8.598, 11.542], [7.175, 5.853, 10.157], [10.121, 8.199, 12.029], [8.824, 4.387, 7.278], [0.822, 0.159, 13.377], [1.473, 10.0, 14.749], [7.292, 1.156, 8.103], [0.679, 5.745, 11.505], [5.41, 6.345, 5.967], [3.969, 7.188, 9.796], [6.736, 7.254, 5.657], [8.595, 0.769, 10.549], [0.376, 8.959, 7.708], [8.032, 5.595, 7.958], [9.531, 3.603, 8.518], [0.558, 3.048, 8.54], [3.46, 4.846, 8.539], [6.916, 9.828, 6.256], [0.924, 5.35, 14.899], [3.021, 10.308, 14.843], [0.179, 8.973, 6.109], [4.008, 6.889, 5.272], [3.392, 2.081, 8.561], [5.607, 4.732, 5.643], [0.219, 4.126, 11.366], [7.649, 8.38, 6.448], [3.836, 6.4, 8.416], [9.908, 4.815, 6.138], [5.872, 1.86, 5.994], [7.643, 0.481, 13.945], [5.21, 6.528, 7.565], [0.342, 10.172, 10.23], [7.587, 4.338, 10.725], [7.77, 8.082, 8.058], [4.193, 7.346, 11.397], [9.407, 6.996, 9.807], [9.162, 8.438, 5.81], [3.307, 0.58, 7.938], [8.028, 6.754, 9.034], [7.209, 10.066, 12.62], [6.593, 4.235, 12.018], [0.934, 4.253, 6.032], [4.52, 3.542, 10.44], [4.21, 3.451, 8.824], [7.314, 1.33, 9.76], [9.627, 8.946, 17.765], [1.087, 9.246, 9.147], [5.73, 10.154, 11.821], [0.987, 2.714, 5.41], [4.647, 5.845, 11.885], [1.383, 4.032, 7.561], [1.86, 5.415, 5.399], [4.829, 0.07, 7.686], [0.928, 3.333, 10.1], [7.258, 2.967, 9.939], [2.594, 0.757, 6.483], [7.766, 3.491, 6.478], [4.718, 0.422, 12.793], [0.278, 0.039, 5.603], [2.464, 6.873, 5.869], [2.887, 7.611, 12.316], [0.528, 1.597, 7.792], [0.125, 7.185, 10.86], [1.073, 1.298, 6.262], [7.448, 3.757, 19.401], [0.596, 0.292, 15.924], [0.777, 3.362, 18.446], [2.324, 8.781, 23.307], [0.854, 8.784, 21.913], [5.02, 5.309, 18.09], [8.824, 8.792, 21.706], [2.326, 1.779, 23.306], [8.527, 8.898, 19.586], [9.977, 10.44, 19.946], [4.344, 0.034, 19.92], [1.178, 0.032, 23.727], [1.832, 1.541, 18.495], [2.325, 5.277, 23.304], [10.242, 3.53, 22.191], [2.2, 3.64, 19.91], [7.579, 5.283, 23.291], [3.623, 7.03, 23.677], [4.988, 7.032, 22.201], [3.438, 1.962, 19.673], [3.622, 0.03, 23.682], [7.524, 4.28, 16.637], [7.995, 9.863, 15.067], [2.301, 6.847, 19.432], [8.825, 1.782, 21.709], [7.362, 0.032, 19.912], [0.857, 5.28, 21.908], [4.986, 0.031, 22.204], [3.506, 5.218, 19.529], [3.413, 5.934, 14.86], [9.42, 6.813, 16.025], [9.972, 3.536, 20.094], [3.57, 8.785, 21.721], [6.613, 7.109, 16.235], [9.928, 7.094, 20.019], [4.761, 3.546, 20.072], [7.109, 9.029, 17.92], [6.1, 8.783, 21.908], [4.989, 3.53, 22.2], [6.039, 3.468, 17.831], [7.07, 1.656, 17.932], [6.102, 1.78, 21.914], [0.569, 3.267, 16.29], [10.244, 7.032, 22.19], [3.363, 8.618, 19.62], [8.875, 7.035, 23.659], [6.432, 0.029, 23.726], [7.577, 8.783, 23.292], [8.828, 5.284, 21.706], [5.657, 0.142, 17.963], [1.178, 3.532, 23.728], [8.874, 0.034, 23.669], [3.574, 1.778, 21.72], [1.795, 9.249, 18.5], [0.43, 0.152, 17.987], [6.581, 1.632, 14.317], [7.58, 1.78, 23.297], [10.24, 0.034, 22.194], [3.622, 3.527, 23.676], [5.873, 7.16, 18.072], [8.774, 5.321, 19.642], [6.102, 5.283, 21.906], [6.433, 3.535, 23.722], [1.181, 7.029, 23.722], [4.756, 7.036, 20.065], [8.873, 3.533, 23.662], [8.15, 8.342, 16.27], [3.574, 5.278, 21.72], [4.32, 1.289, 14.563], [0.856, 1.783, 21.912], [6.434, 7.033, 23.72], [5.201, 0.331, 16.123], [7.512, 6.889, 19.239], [10.05, 5.073, 18.046], [1.288, 8.374, 14.978], [1.966, 6.807, 13.915], [2.435, 2.43, 14.702], [1.284, 7.826, 9.925], [4.782, 3.403, 15.942], [9.106, 3.544, 14.496], [4.513, 3.49, 13.207], [9.112, 4.286, 11.234], [2.35, 4.706, 17.645], [9.584, 4.758, 15.967], [9.786, 1.855, 18.124], [0.64, 3.272, 12.655], [6.589, 3.955, 14.469], [2.782, 4.185, 15.686], [9.772, 10.243, 11.849], [9.07, 1.107, 13.44], [8.364, 1.798, 19.556], [4.549, 8.686, 18.017], [0.822, 7.177, 17.694], [4.599, 1.952, 18.108], [0.275, 2.241, 14.323]]}, "structure_after_r2SCAN": {"cell_angstrom": [10.5, 10.5, 29.0], "elements": "O O Si O Si O Si O O O O Si O Si O O Si O O O O O O Si O O O O Si O O O Si Si Si O O Si O O Si O Si O O Si Si O O Si O Si Si O Si Si O O O O O O O O O O O Si O O Si Si O O Hf Hf O O O Hf Hf O O O O Hf Hf O Hf O Hf Hf O O O O O O O Hf Hf O O O O O O O O O Hf Hf O O O Hf Hf O O Hf O Hf O O O O Hf O Hf Hf O Hf Hf O O O O O Hf O Hf O O O O O O Zr O O O O O O O Zr O O Pm Zr Zr O Zr O Pm O Zr", "tags": "00001100111011010101000000110000100001011011001110101111010001100100101011122122111212212221211121221111211112211212122221222111222112221212122111111111111111111111111", "positions_angstrom": [[2.664, 7.051, 7.489], [5.564, 3.476, 7.961], [6.219, 0.589, 6.99], [2.446, 10.055, 8.9], [4.852, 4.31, 11.808], [5.981, 0.567, 10.362], [6.163, 3.412, 6.46], [1.375, 8.033, 5.456], [5.205, 8.643, 11.483], [7.106, 5.887, 10.129], [10.166, 8.199, 12.052], [8.824, 4.387, 7.278], [0.72, 0.207, 13.219], [1.337, 10.104, 14.624], [7.292, 1.156, 8.103], [0.673, 5.781, 11.481], [5.41, 6.345, 5.967], [3.946, 7.232, 9.761], [6.736, 7.254, 5.657], [8.564, 0.815, 10.522], [0.376, 8.959, 7.708], [8.032, 5.595, 7.958], [9.531, 3.603, 8.518], [0.558, 3.048, 8.54], [3.46, 4.846, 8.539], [6.916, 9.828, 6.256], [0.736, 5.509, 14.749], [2.877, 10.423, 14.703], [0.179, 8.973, 6.109], [4.008, 6.889, 5.272], [3.392, 2.081, 8.561], [5.607, 4.732, 5.643], [0.178, 4.179, 11.319], [7.649, 8.38, 6.448], [3.836, 6.4, 8.416], [9.908, 4.815, 6.138], [5.872, 1.86, 5.994], [7.529, 0.62, 13.782], [5.21, 6.528, 7.565], [0.294, 10.16, 10.182], [7.536, 4.385, 10.711], [7.77, 8.082, 8.058], [4.131, 7.411, 11.358], [9.349, 7.027, 9.841], [9.162, 8.438, 5.81], [3.307, 0.58, 7.938], [7.998, 6.761, 9.025], [7.092, 10.13, 12.533], [6.536, 4.31, 12.008], [0.934, 4.253, 6.032], [4.514, 3.559, 10.426], [4.21, 3.451, 8.824], [7.288, 1.373, 9.738], [9.35, 9.099, 17.496], [1.088, 9.247, 9.129], [5.632, 10.21, 11.722], [0.987, 2.714, 5.41], [4.577, 5.909, 11.845], [1.383, 4.032, 7.561], [1.86, 5.415, 5.399], [4.829, 0.07, 7.686], [0.923, 3.366, 10.092], [7.223, 3.005, 9.939], [2.594, 0.757, 6.483], [7.766, 3.491, 6.478], [4.574, 0.491, 12.628], [0.278, 0.039, 5.603], [2.464, 6.873, 5.869], [2.802, 7.721, 12.216], [0.528, 1.597, 7.792], [0.107, 7.211, 10.833], [1.073, 1.298, 6.262], [7.177, 3.927, 19.168], [0.416, 0.479, 15.703], [0.522, 3.517, 18.191], [2.005, 8.955, 22.999], [0.535, 8.958, 21.606], [4.737, 5.489, 17.794], [8.506, 8.966, 21.399], [2.007, 1.953, 22.999], [8.221, 9.047, 19.294], [9.659, 10.616, 19.665], [4.062, 0.195, 19.652], [0.86, 0.207, 23.42], [1.535, 1.678, 18.271], [2.006, 5.451, 22.997], [9.923, 3.705, 21.884], [1.925, 3.8, 19.657], [7.26, 5.457, 22.983], [3.304, 7.204, 23.369], [4.669, 7.206, 21.894], [3.159, 2.117, 19.375], [3.303, 0.204, 23.374], [7.324, 4.489, 16.447], [7.892, 10.068, 14.947], [2.026, 7.006, 19.075], [8.506, 1.956, 21.401], [7.053, 0.2, 19.583], [0.538, 5.454, 21.6], [4.667, 0.206, 21.896], [3.215, 5.385, 19.216], [3.225, 6.073, 14.609], [9.185, 6.972, 15.775], [9.682, 3.693, 19.799], [3.252, 8.96, 21.413], [6.327, 7.278, 15.923], [9.64, 7.286, 19.701], [4.493, 3.714, 19.746], [6.84, 9.152, 17.65], [5.782, 8.957, 21.6], [4.67, 3.705, 21.893], [5.748, 3.64, 17.614], [6.807, 1.858, 17.659], [5.784, 1.954, 21.607], [0.308, 3.393, 16.067], [9.925, 7.206, 21.882], [3.08, 8.779, 19.305], [8.557, 7.209, 23.352], [6.114, 0.204, 23.418], [7.259, 8.957, 22.985], [8.51, 5.458, 21.398], [5.432, 0.303, 17.735], [0.859, 3.706, 23.42], [8.555, 0.208, 23.362], [3.256, 1.952, 21.413], [1.49, 9.402, 18.23], [0.138, 0.307, 17.747], [6.454, 1.765, 14.099], [7.261, 1.955, 22.989], [9.921, 0.208, 21.886], [3.304, 3.701, 23.369], [5.579, 7.327, 17.745], [8.488, 5.476, 19.328], [5.784, 5.457, 21.599], [6.114, 3.709, 23.414], [0.862, 7.203, 23.415], [4.459, 7.21, 19.766], [8.554, 3.707, 23.354], [7.891, 8.464, 16.012], [3.256, 5.452, 21.413], [4.157, 1.415, 14.36], [0.538, 1.957, 21.604], [6.116, 7.208, 23.413], [5.086, 0.475, 15.877], [7.224, 7.026, 18.92], [9.853, 5.268, 17.796], [1.118, 8.498, 14.936], [1.735, 6.961, 13.746], [2.29, 2.539, 14.592], [1.261, 7.814, 9.879], [4.65, 3.567, 15.753], [8.879, 3.683, 14.289], [4.402, 3.545, 13.135], [9.076, 4.368, 11.174], [2.141, 4.795, 17.39], [9.364, 4.923, 15.728], [9.508, 2.018, 17.832], [0.571, 3.343, 12.613], [6.475, 3.976, 14.354], [2.642, 4.34, 15.453], [9.734, 10.259, 11.789], [8.966, 1.216, 13.298], [8.095, 1.975, 19.262], [4.276, 8.872, 17.724], [0.468, 7.39, 17.474], [4.324, 2.085, 17.826], [0.089, 2.329, 14.238]]}, "notes_on_the_results": {"known_limit": "Where our DFT code holds a lanthanide's 4f shell in the core, it uses pslibrary's PAW files with an added f projector. That projector was set by agreement with VASP, so a repeat in VASP isn't wholly independent. "}, "run_times": ["melt and quench of 2 cells with the learned potential PET-MAD, 64 runs (167 atoms): 2,367 to 5,759 s each on 4 vCPUs (AMD EPYC, Intel Xeon).", "r²SCAN relaxation in our DFT code, 127 runs (167 atoms): 127 to 958 s each on 16 vCPUs (AMD EPYC, Intel Xeon).", "HSE06 single point in our DFT code, 4 runs (167 atoms): 510 to 1,216 s each on 16 vCPUs (AMD EPYC, Intel Xeon)."]}